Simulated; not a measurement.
{"formula": "BaZr4(PO4)6", "space_group": "R-3", "property": "core-level binding energy in X-ray photoemission", "of": {"line": "O 1s"}, "method": {"name": "HSE06 without the valence electrons' spin–orbit coupling, with a core electron taken out of one atom in a supercell of 35 atoms, and the valence electrons relaxed (ΔSCF)", "program": "dft", "known_error": "In our tests without moments, this calculation in HSE06 missed 25 measured lines of B to Ti by 0.45 eV on average, mostly on the low side."}, "notes": ["The hole leaves the supercell charged. The DFT code adds 0.89 eV for its periodic images, with the electrons' permittivity of 2.9 to 3.0 that it gives in r²SCAN.", "Counted from the valence band's top, an energy tells as much of that top as of the atom's charge, and a spectrum that is counted from the Fermi level would lie higher.", "The sites of O are numbered as the structure lists them, and a value without a site is the mean over its atoms.", "The energies are the calculation's own, with no measured line to set their scale. In the supercell, the DFT code's search for a lower state of the electrons was off. Satellites, vibrations and surfaces are left out.", "The remaining notes are on the crystal's structure and ground state.", "The gap in r²SCAN is typically 20 to 30% too narrow, by our tests."], "structure": {"cell": {"a": 8.673, "c": 24.121}, "sites": [["Ba", "3a", 0, 0, 0], ["Zr", "6c", 0, 0, 0.1509], ["Zr", "6c", 0, 0, 0.3522], ["P", "18f", 0.0049, 0.2885, 0.7483], ["O", "18f", -0.0201, 0.1818, 0.8013], ["O", "18f", -0.0047, 0.8129, 0.9073], ["O", "18f", 0.0733, 0.223, 0.7002], ["O", "18f", 0.0573, 0.2194, 0.3989]], "relaxed_in": "r²SCAN", "starting_structure": "a measured one from the Crystallography Open Database"}, "values": {"binding_energy_from_the_valence_band_top_eV": 527.45, "binding_energy_from_the_valence_band_top_by_site_eV": {"O1": 527.5, "O2": 527.56, "O3": 527.35, "O4": 527.38}, "counted_from": "the valence band's top"}, "ground_state": {"method": "r²SCAN", "program": "dft", "energy_above_hull_meV_per_atom": 0, "magnetic_order": "none"}, "notes_on_the_results": {"notes": ["The same calculation in plain r²SCAN gives a mean of 528.93 eV. Part of that difference is the core's own, and alike in all of the element's crystals."]}, "run_times": {"this_property": ["HSE06 single point (35 atoms, 2×2×2 k-mesh): 16 s on 16 vCPUs (AMD EPYC).", "r²SCAN DFPT permittivity and Born charges with their ground state (35 atoms, 25 k-points, further k-points of its own for the field's response): 24 s on 16 vCPUs (AMD EPYC).", "pydefect, image-charge correction: 3 s on 4 vCPUs (AMD EPYC).", "HSE06 ΔSCF core-level binding energy from a ground state and a spin-polarised core-hole run, 4 runs (35 atoms, 2×2×2 k-mesh): 8.0 to 14 min each on 16 vCPUs (AMD EPYC), summing to 40 min.", "r²SCAN single point (35 atoms, 2×2×2 k-mesh): 11 s on 4 vCPUs (AMD EPYC).", "r²SCAN ΔSCF core-level binding energy from a ground state and a spin-polarised core-hole run, 4 runs (35 atoms, 2×2×2 k-mesh): 19 to 43 s each on 16 vCPUs (AMD EPYC), summing to 2.0 min.", "Together these used 11 vCPU-hours."]}}